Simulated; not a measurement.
{"formula": "La4IrGe2", "space_group": "C2/m", "property": "relaxed structure and formation energy", "method": {"name": "r²SCAN", "program": "dft", "known_error": "On alloys and other crystals with few anions or none in our tests, it missed measured formation enthalpies by 0.05 eV per atom and volumes by 1.5% on average. Its competing phases and elements may have used any of our builds. Put on one zero, their energies agreed within 0.13 meV per atom in nine of ten, but about one magnetic run in fifty ended in another state."}, "notes": ["A learned potential took the relaxation's first steps, and DFT finished it. No distortion of lower symmetry was looked for, except any that an order of spins or orbitals brings, so the crystal may be unstable against one.", "The values with spin–orbit coupling rest on a further run, with no atom moved and the spins started along c. All the others leave it out.", "The hull is built from a list of measured and predicted phases of these elements, in the same method. Most of those were relaxed by a learned potential and then loosely by DFT, which in a few left the potential's cell as it was.", "In our tests the cohesive energies of 22 transition metals missed by 0.4 eV per atom on average, and a compound carries its elements' errors in proportion.", "The states at the Fermi level are averaged over about 0.1 eV.", "A label such as La1 counts that element's sites, in the structure's order.", "The formation energy is relative to double hcp La, fcc Ir and diamond Ge.", "Our list of phases has no other structure of this formula, so none was compared."], "caution": "Some of these results are doubtful; see the notes after them.", "structure": {"cell": {"a": 11.514, "b": 4.629, "c": 8.673, "beta": 121.41}, "sites": [["La", "4i", 0.0817, 0, 0.3604], ["La", "4i", 0.3169, 0, 0.9335], ["Ir", "2a", 0, 0, 0], ["Ge", "4i", 0.3737, 0, 0.3579]], "relaxed_in": "r²SCAN", "before_relaxation": {"source": "a calculated one from the Alexandria database", "space_group": "C2/m", "cell": {"a": 11.53, "b": 4.627, "c": 8.741, "beta": 121.95}, "sites": [["La", "4i", 0.0823, 0, 0.3635], ["La", "4i", 0.3173, 0, 0.9313], ["Ir", "2a", 0, 0, 0], ["Ge", "4i", 0.3721, 0, 0.3551]]}}, "values": {"formation_energy_eV_per_atom": -0.837, "energy_above_hull_meV_per_atom": 66, "cohesive_energy_eV_per_atom": 5.21, "band_gap_eV": 0.0, "states_at_fermi_level_per_eV_per_atom": 0.85, "unenhanced_sommerfeld_coefficient_mJ_per_K2_per_mol_of_atoms": 2.0, "density_g_per_cm3": 7.52, "volume_Å3_per_atom": 28.18, "magnetic_order": "ferromagnetic", "kind_of_order_is_decided_in_this_method": false, "net_moment_μB_per_formula_unit": 0.3, "formation_energy_with_spin_orbit_eV_per_atom": -0.829, "band_gap_with_spin_orbit_eV": 0.0, "dimensions_of_bonding": 3, "is_polar": false, "nearest_neighbours_Å": {"Ge–Ge": 2.66, "La–Ir": 2.75}, "neighbours": {"La1": "1 Ir at 2.75 Å, 5 Ge (2 at 3.21, 2 at 3.32 and 1 at 3.37 Å) and 8 La at 3.76 to 4.07 Å", "La2": "2 Ir at 2.98 Å (102° apart), 3 Ge (2 at 3.28 and 1 at 3.39 Å) and 8 La (2 at 3.30 and 6 at 3.75 to 4.07 Å) [1 more Ir at 3.98 Å]", "Ir": "6 La (2 at 2.75 and 4 at 2.98 Å) [octahedron, angles 78 to 102°]", "Ge": "1 Ge at 2.66 Å and 8 La at 3.21 to 3.39 Å"}, "shortest_distances_of_other_pairs_Å": {"Ir–Ge": 3.77}, "lowest_mixture_of_other_formulas": [{"formula": "La4Ge3", "space_group": "I-43d", "share_of_atoms": 0.667, "formation_energy_eV_per_atom": -0.974, "structure_is_by_analogy": true}, {"formula": "La4Ir3", "space_group": "I-43d", "share_of_atoms": 0.333, "formation_energy_eV_per_atom": -0.76, "structure_is_by_analogy": true}], "energy_above_that_mixture_meV_per_atom": 66}, "notes_on_the_results": {"notes": ["Its moments are too faint for the states to be ranked, so the kind of order isn't decided.", "The relaxed crystal is itself among the listed phases, one from Alexandria.", "DFT often gives a metal weak moments that the real one lacks, so this one's may not be real.", "Its states at the Fermi level have no value with spin–orbit coupling, since the ground state and the further runs with it and without it don't all have the same net moment, which may or may not be the coupling's doing."]}, "run_times": {"relaxation_and_ground_state": ["The learned potential PET-MAD, first guess at the structure, which DFT may not use (7 atoms): 14 s on 4 vCPUs (Intel Xeon).", "r²SCAN single point, 9 runs (7 atoms): from 13 s (180 k-points, light settings) to 45 s (180 k-points, spin-polarised, light settings) on 4 vCPUs (AMD EPYC), summing to 4.8 min.", "r²SCAN single point, 3 runs (spin-polarised): from 21 s (14 atoms, 96 k-points, light settings) to 31 s (7 atoms, 450 k-points) on 16 vCPUs (AMD EPYC), summing to 76 s.", "r²SCAN relaxation (7 atoms, 200 k-points, spin-polarised, 6 steps): 26 s on 16 vCPUs (AMD EPYC).", "r²SCAN single point with band energies (7 atoms, 450 k-points, bands at 315 k-points, spin-polarised): 47 s on 16 vCPUs (AMD EPYC).", "r²SCAN single point with density of states (7 atoms, 108 k-points, 864-point k-mesh for the density of states, spin-polarised): 20 s on 16 vCPUs (AMD EPYC).", "r²SCAN+SOC single point with density of states (7 atoms, 108 k-points, 864-point k-mesh for the density of states): 46 s on 16 vCPUs (AMD EPYC).", "Together these used 78 vCPU-minutes."]}}